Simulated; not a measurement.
{"formula": "VMoO5", "space_group": "P4/n", "property": "effective masses", "method": {"name": "r²SCAN+U+rVV10 without spin–orbit coupling or phonons, as the bare bands' conductivity masses, averaged over each edge's carriers at 300 K", "program": "The DFT code and BoltzTraP2 26.3.1"}, "notes": ["A carrier's mass is the harmonic mean over directions.", "The distance to the next band is the least at one k-point, among the states within 0.1 eV of the edge.", "The moments are held in their order, which a real crystal may have lost at 300 K. Another order, even of nearly the same energy, can halve or double a heavy mass.", "Values are capped at 50 mₑ. A heavier mass is only rough, and the interpolation's noise can make it far too light.", "These masses can depend strongly on the U, and with the same U two codes differed by a quarter in one of our tests. Real carriers in such a crystal may hop as small polarons, which are left out.", "Coordinates of k are in the reciprocal axes of the conventional cell.", "The remaining notes are on the crystal's structure and ground state.", "r²SCAN+U+rVV10 can choose the wrong magnetic order, or give one to a crystal that really has none.", "A U can give moments to a compound with one d electron that really has none, as it does the metal SrVO₃, and VO₂, whose ions really pair."], "caution": "Some of these results are doubtful; see the notes after them.", "values": {"electron_mass_mₑ": 1.8, "electron_masses_by_direction_mₑ": {"in the ab plane": 1.7, "along c": 2.0}, "electron_density_of_states_mass_mₑ": 2.8, "effective_density_of_conduction_states_at_300_K_per_cm3": 1.2e+20, "conduction_bottom_at": "M", "distance_to_the_next_conduction_band_of_its_spin_eV": 0.0, "hole_mass_mₑ": 16, "hole_masses_by_direction_mₑ": {"in the ab plane": 11, "along c": "over 50"}, "hole_density_of_states_mass_mₑ": 27, "effective_density_of_valence_states_at_300_K_per_cm3": 3.5e+21, "valence_top_at": "near k = (0.5, 0.5, 0.24)", "distance_to_the_next_valence_band_of_its_spin_eV": 1.53}, "structure": {"origin_choice": 2, "cell": {"a": 6.553, "c": 4.127}, "sites": [["V", "2c", 0.25, 0.25, 0.3434], ["Mo", "2a", 0.25, 0.75, 0], ["O", "2c", 0.25, 0.25, 0.7326], ["O", "8g", 0.0367, 0.6911, 0.7563]], "relaxed_in": "r²SCAN+U+rVV10 (U = 1 eV on V and 2.7 eV on Mo)", "starting_structure": "a measured one from the Crystallography Open Database"}, "ground_state": {"method": "r²SCAN+U+rVV10", "program": "dft", "energy_above_hull_meV_per_atom": 5, "magnetic_order": "antiferromagnetic"}, "notes_on_the_results": {"notes": ["Two bands of one spin meet at the conduction bottom.", "The valence band comes within 0.02 eV of its top at M too.", "Holes, whose edge lies at a point near k = (0.5, 0.5, 0.24): 10.8 mₑ in the ab plane and 1600 along c, with a harmonic mean of 16.1. Their band comes within 0.02 eV of that edge at M, where the gap counts as direct. Their density-of-states mass, with all bands and valleys, is 26.9 mₑ. At the edge's own wavevector, the next band of its spin lies 2.07 eV lower. Among the states within 0.1 eV of the edge, that vertical distance falls to about 1.53 eV.", "The gap of these bands, 1.81 eV, is well under HSE06's, 3.15, but HSE06 can overstate the gaps of such compounds, so either may be the nearer.", "The remaining notes are on the crystal's structure and ground state.", "An estimate puts this formula's other structure higher. It rests on a stored DFT result in the DFT code's r²SCAN+U, shifted by a fit to the scale of the DFT code's r²SCAN+U+rVV10. Only the shift depends on a structure that a learned potential relaxed."], "on_the_method": {"known_error": "We have no test on magnets or on bands as narrow as its holes', whose masses depend strongly on the functional and the U, and whose real carriers often hop as small polarons."}}, "run_times": {"this_property": ["r²SCAN+U+rVV10 single point with band energies, 6 runs (14 atoms, 192 k-points, spin-polarised): from 12 s (bands at 1 k-point) to 80 s (bands at 320 k-points) on 16 vCPUs, summing to 4.5 min.", "BoltzTraP2, band interpolation and Boltzmann transport (14 atoms, 6 bands, 457 irreducible k-points): 5 s on 4 vCPUs (AMD EPYC).", "Together these used 73 vCPU-minutes."]}}